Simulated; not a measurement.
{"defect": "a vacancy of W", "place": "in the electrode's outer plane at interface 1", "stack": "monoclinic HfO₂(010) between W(110) electrodes with 5.6 more O per nm²", "series": ["The electrode's outermost W site at interface 1, in a stack of monoclinic HfO₂(010) between W(110) electrodes with 5.6 more O per nm², by what takes it", "A vacancy of W, in a stack of monoclinic HfO₂(010) between W(110) electrodes with 5.6 more O per nm², by its depth"], "model": "The clean cell has 255 atoms and an area of 107 Å², with sides of 10.6 and 10.2 Å. It repeats the electrode and the oxide with no vacuum, so it's a shorted capacitor with two interfaces, whose outer planes of metal are 21.5 Å apart. The electrode is 5 atomic planes of bcc W(110). It's strained by +1.9% and −1.6% in the plane, to fit the oxide, which has r²SCAN's lattice. The oxide has 6 O atoms beyond its formula for each interface. From interface 1 to 2, its planes of 8 cations have 14, 16, 16, 16, 16, 16, 16 and 14 O atoms before, between and after them. The learned potential PET-MAD annealed its faces from 2200 K, with springs that kept the electrode whole and the layers from mixing. r²SCAN took the lowest of 3 such stacks, tried 28 local disturbances on it (none of the last round lowered it by over 0.06 eV), and relaxed its atoms and period. It is one model, and a real interface has many structures.", "method": "Plane-wave PAW DFT, with waves that fade out about a cutoff of 510 eV and end at 561, a shifted 2×2×1 k-mesh and 0.2 eV of Gaussian smearing, extrapolated to none. The meta-GGA r²SCAN relaxed all the atoms. The screened hybrid HSE06, the meta-GGA LAK and the GGA PBEsol are single points on its structures. Each functional's last run had a search for lower electronic states, and a free spin unless a note says otherwise. A hybrid gives the oxide the widest gap of these, and is the least suited to the metal. The learned potential PET-MAD relaxed 13 starts at this site. r²SCAN relaxed 2 of the resulting forms. Before r²SCAN's lowest form was chosen, another learned potential relaxed 64 distortions of the best so far, and r²SCAN relaxed 1 of the new forms that it gave. The lattice is the clean stack's. Every formation energy includes r²SCAN's step to a 4×4×1 mesh, which is −0.01 eV. The oxide's band edges are its bulk's in the same functional, lined up by the potential at its inner atoms. The cell is neutral, so any charge on the defect comes from the electrodes, whose Fermi level sets it. Every value is for this cell's 9.4 × 10¹³ defects per cm², with no correction to a lone defect. Inside the oxide that density favours smaller charges, lowers a positive defect's levels and raises a negative one's. No value has vibrations or temperature.", "known_errors": "Against 10 measured barriers for electrons, in stacks with stoichiometric interfaces, HSE06 was 1.34 eV off on average (42% of their size), mostly too low. That failed our check, as it did no better between like cases than predicting no change. Against 8 measured barriers for electrons, in stacks with oxidised interfaces, HSE06 was 0.80 eV off on average (25% of their size), mostly too low. That failed our check, as it did no better between like cases than predicting no change. A defect's shift of the barrier had the measured sign in 9 of 9 cases in HSE06, as a median over sites, though 7 of those medians were under 0.1 eV. No formation energy or size of a shift was checked. Where this model's barriers differ from a real gate's, a defect inside the oxide can take another charge there, and its energy differs by about its charge times that. In r²SCAN, doubling the cell's area (at one k-point) lowered the formation energies of charged defects inside the oxide by 0.07 to 0.21 eV in HfO₂ (four cases, averaging 3.5% of their mean size) and by 0.4 to 0.5 eV in SiO₂ (three, 23%). It moved two in amorphous Al₂O₃ by −0.1 and +0.7 eV, the second of which had rebuilt the small cell's glass, and two at an interface by up to 0.06 eV. A harder search, from other random starts, agreed within 0.02 eV in 22 of 23 sampled cases, and lowered one O vacancy in a glass by 1.4 eV (23%). Both used only PET-MAD. Further starts from another learned potential lowered 5 of 50 cases by over 0.1 eV, by a median of 0.4 eV (19%) and up to 4.8, and the method says whether this case had those. No search annealed, so a lower form can still be missed, above all in a glass.", "conventions": "A formation energy exchanges atoms with bcc W. A solid element has its r²SCAN structure and no spin, and a hybrid's energy for a metal is a doubtful zero. Edges and peaks count from the Fermi level, and the near atoms' places from the defect, with z rising through the oxide from interface 1 to 2. The barrier runs from the Fermi level to the oxide's conduction edge. The bands' shift fades towards a far electrode because the two are shorted. The barrier's shift follows that of the bands back to the nearer interface, and a positive one raises the electrode's effective work function.", "the_site_in_the_clean_stack_in_r²SCAN": [{"atom": "W70", "bonds_angstrom": ["O 2.05", "W 2.64", "W 2.68", "W 2.69", "W 2.70", "W 2.82", "W 2.83", "W 3.08", "W 3.10", "W 3.14", "W 3.14"], "bader_charge": 0.3}], "formation_energy_eV": {"HSE06": 1.61, "LAK": 1.01, "r²SCAN": 1.46, "PBEsol": 1.84}, "electron_barrier_of_the_clean_interface_eV": {"HSE06": 1.46, "LAK": 1.19, "r²SCAN": 1.08, "PBEsol": 0.84}, "shift_of_that_barrier_eV": {"HSE06": -0.13, "LAK": -0.11, "r²SCAN": -0.09, "PBEsol": -0.08}, "agreement_of_the_functionals": {"formation_energy": "the same sign in all, with a spread of 0.83 eV, or 56% of its mean size", "shift_of_the_barrier": "the same sign in all, with a spread of 0.05 eV, or 49% of its mean size"}, "relaxed_structure": {"r²SCAN": {"bonds_angstrom": {"O78": {"Hf84": 1.99, "Hf90": 1.99}, "W71": {"O244": 2.18, "O80": 2.35, "W64": 2.59, "W58": 2.66, "W54": 2.76, "W75": 2.78, "W57": 3.05, "W68": 3.12, "W48": 3.15}, "W66": {"O244": 2.12, "O249": 2.15, "W65": 2.61, "W50": 2.64, "W54": 2.69, "W63": 2.79, "W53": 2.99, "W51": 3.09, "W62": 3.16}, "W57": {"W56": 2.67, "W58": 2.69, "W75": 2.72, "W54": 2.76, "W45": 2.77, "W40": 2.8, "W59": 2.8, "W71": 3.05, "W74": 3.11, "W53": 3.18, "W44": 3.19, "W60": 3.22, "W41": 3.23}, "W53": {"W65": 2.63, "W52": 2.69, "W54": 2.71, "W56": 2.73, "W35": 2.8, "W40": 2.82, "W50": 2.83, "W66": 2.99, "W69": 3.16, "W49": 3.17, "W57": 3.18, "W39": 3.21, "W36": 3.24}, "W69": {"O245": 2.09, "O76": 2.19, "W73": 2.67, "W68": 2.7, "W52": 2.78, "W56": 2.81, "W53": 3.16, "W55": 3.2, "W74": 3.29}}, "distances_across_the_vacancy_angstrom": {"W74–W75": {"now": 2.71, "clean": 2.62}, "W53–W65": {"now": 2.63, "clean": 2.62}, "W66–W65": {"now": 2.61, "clean": 2.64}, "W57–W56": {"now": 2.67, "clean": 2.68}, "W71–W54": {"now": 2.76, "clean": 2.69}, "W66–W54": {"now": 2.69, "clean": 2.72}}, "new_bonds_between_host_atoms_angstrom": {"W65–O246": 2.63, "W71–O244": 2.18}, "broken_bonds_angstrom": {"W68–O80": 2.97, "Hf89–O244": 3.09}, "largest_move_of_a_host_atom_angstrom": {"within 5 Å": 1.14, "beyond": 0.33}, "near_atoms_angstrom": {"O78": [0.05, -0.63, 1.91], "W57": [-1.27, 0.93, -2.09], "W53": [1.18, -1.11, -2.06], "W71": [0.07, 2.66, 0.03], "W66": [2.66, 0.5, -0.03], "O244": [1.67, 1.85, 1.27], "W69": [-0.28, -2.84, 0.15], "W74": [-2.85, -0.77, -0.01], "W54": [1.41, 1.59, -2.14], "W56": [-1.47, -1.73, -2.15], "W65": [2.42, -2.1, 0.03], "Hf84": [1.41, 0.48, 2.86], "W75": [-2.61, 1.93, 0.06], "O249": [2.65, -0.69, 1.76], "O247": [-1.94, 1.8, 1.97], "O82": [-2.65, -0.82, 1.98], "Hf90": [-1.14, -1.49, 3.26], "O76": [1.45, -3.33, 1.4], "O245": [-1.38, -3.11, 1.91], "W58": [-1.04, 3.6, -2.2], "W40": [-0.03, -0.07, -4.39], "W73": [-2.89, -3.39, -0.05], "W52": [0.92, -3.78, -2.18], "W50": [3.92, -0.43, -2.15], "O80": [-0.23, 4.08, 1.88], "W59": [-4.0, 0.27, -2.18], "W48": [1.68, 4.27, -2.15], "W41": [0.23, 2.61, -4.39], "W51": [4.13, 2.27, -2.1], "W36": [2.66, 0.59, -4.38], "W68": [-2.37, 4.59, -0.11], "W39": [-0.3, -2.76, -4.38], "W44": [-2.76, -0.74, -4.36], "W49": [3.63, -3.13, -2.11], "W64": [1.98, -4.85, -0.02], "W60": [-3.78, 2.93, -2.18], "W55": [-1.8, -4.44, -2.17], "W62": [5.19, -1.41, 0.03], "W45": [-2.49, 1.93, -4.36], "W63": [-5.24, 1.25, 0.15], "W35": [2.41, -2.09, -4.38]}}}, "other_minima_without_the_electronic_search": {"r²SCAN": [{"eV_higher": 0.19}]}, "electrons": {"HSE06": {"oxide_edges_nearest_the_defect_in_the_clean_stack_eV": {"valence": -4.23, "conduction": 1.46}, "bader_charges": {"O78": -1.31, "W71": 0.45, "W66": 0.48, "W57": 0.12, "W53": 0.16, "W69": 0.69}, "their_changes_from_the_clean_stack": {"O78": 0.02, "W71": 0.25, "W66": 0.04, "W57": 0.1, "W53": 0.09, "W69": 0.06}, "spin_on_the_near_atoms_muB": 0.0, "shift_of_the_oxide's_bands_eV_by_distance_from_that_interface": {"4 Å": -0.09, "8 Å": -0.09, "11 Å": -0.07, "14 Å": -0.06, "17 Å": -0.03}}, "LAK": {"oxide_edges_nearest_the_defect_in_the_clean_stack_eV": {"valence": -3.62, "conduction": 1.19}, "bader_charges": {"O78": -1.32, "W71": 0.43, "W66": 0.47, "W57": 0.14, "W53": 0.19, "W69": 0.69}, "their_changes_from_the_clean_stack": {"O78": 0.02, "W71": 0.23, "W66": 0.04, "W57": 0.12, "W53": 0.1, "W69": 0.07}, "spin_on_the_near_atoms_muB": 0.0, "shift_of_the_oxide's_bands_eV_by_distance_from_that_interface": {"4 Å": -0.07, "8 Å": -0.08, "11 Å": -0.06, "14 Å": -0.05, "17 Å": -0.04}}, "r²SCAN": {"oxide_edges_nearest_the_defect_in_the_clean_stack_eV": {"valence": -3.5, "conduction": 1.08}, "bader_charges": {"O78": -1.29, "W71": 0.45, "W66": 0.47, "W57": 0.11, "W53": 0.16, "W69": 0.68}, "their_changes_from_the_clean_stack": {"O78": 0.02, "W71": 0.25, "W66": 0.04, "W57": 0.1, "W53": 0.09, "W69": 0.06}, "spin_on_the_near_atoms_muB": 0.0, "shift_of_the_oxide's_bands_eV_by_distance_from_that_interface": {"4 Å": -0.06, "8 Å": -0.07, "11 Å": -0.06, "14 Å": -0.05, "17 Å": -0.03}}, "PBEsol": {"oxide_edges_nearest_the_defect_in_the_clean_stack_eV": {"valence": -3.14, "conduction": 0.84}, "bader_charges": {"O78": -1.22, "W71": 0.46, "W66": 0.48, "W57": 0.09, "W53": 0.13, "W69": 0.67}, "their_changes_from_the_clean_stack": {"O78": 0.03, "W71": 0.27, "W66": 0.04, "W57": 0.08, "W53": 0.08, "W69": 0.06}, "spin_on_the_near_atoms_muB": 0.0, "shift_of_the_oxide's_bands_eV_by_distance_from_that_interface": {"4 Å": -0.05, "8 Å": -0.06, "11 Å": -0.05, "14 Å": -0.04, "17 Å": -0.03}}}, "run_times": ["search of the defect's forms with the learned potential PET-MAD (254 atoms): 192 s on 16 vCPUs (AMD EPYC).", "relaxation with r²SCAN, 5 runs (254 to 255 atoms): 265 to 661 s each on 16 vCPUs (AMD EPYC).", "single point with r²SCAN, 4 runs (254 to 255 atoms): 250 to 879 s each on 32 vCPUs (AMD EPYC).", "relaxations with a learned potential, and not DFT (254 atoms): 13 s on one shared H100.", "single point with HSE06, 2 runs (254 to 255 atoms): 220 to 228 s each on one H200.", "single point with LAK, 2 runs (254 to 255 atoms): 1,137 to 1,233 s each on 32 vCPUs (AMD EPYC).", "single point with PBEsol, 2 runs (254 to 255 atoms): 559 to 574 s each on 32 vCPUs (AMD EPYC, Intel Xeon)."]}